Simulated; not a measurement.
{"property": "hyperfine couplings of a paramagnetic defect, as ESR and ENDOR would see them", "host": "zinc-blende InP", "formula": "InP", "defect": "Bi on a site of In", "symbol": "Bi_In", "charge": 1, "spin_S": "1/2", "method": "Every coupling is calculated by DFT, and not measured, in the plane-wave PAW program VASP 6.6.1 (a patched build), with the tensors as in Szász, Hornos, Marsman and Gali (Phys. Rev. B 88, 075202). Each is under its method's name: the screened hybrid HSE06; DD-PBE0, an unscreened hybrid with a share of 1/ε∞ = 0.103 of exact exchange (with ε∞ from r²SCAN in our DFT code); the meta-GGA r²SCAN; or the GGA PBEsol. With less exact exchange a trapped carrier tends to spread further. The cell has 216 sites, on r²SCAN's lattice from our DFT code, with one mean-value k-point, a cutoff of 400 eV and the PAW files Bi_d, In and P_GW. The starting structure and the spin came from an earlier search over sites, shapes and spins, in r²SCAN and HSE06 in our DFT code. HSE06 relaxed it at that spin, aiming at forces under 0.05 eV/Å. Each method was then made self-consistent at that one structure and spin, from HSE06's orbitals. To show the one k-point's error, which is probably smaller in the hybrids, PBEsol was also run on a 2×2×2 Monkhorst–Pack mesh. It leaves out the frozen core's polarisation at Bi, In and P. No quadrupole coupling is given for Bi and In, as the field gradient there depends too much on the PAW file or on spin–orbit coupling. The calculation is scalar-relativistic, with no spin–orbit coupling, and so has no g shift and no orbital term. It has no vibrations either. Nuclear spins, moments and abundances are from EasySpin's table, after Stone (IAEA INDC(NDS)-0658 and 0650).", "lab_check": "For nuclei other than transition-metal guests' own, the method passed its check against 73 measured couplings of 45 centres: HSE06's median error in a coupling's size was 7%, with 65 within 30%. DD-PBE0's was 7%, r²SCAN's 10% and PBEsol's 19%. HSE06's median error in 16 measured quadrupole couplings' sizes was 8%, and 58 of 71 centres had the point group of their source's model. Signs weren't checked, and many of the measured values were read from abstracts or from others' tables. Another 8 measured centres have no finished calculation.", "known_error": "In tests in HSE06 on a few centres, the largest coupling of the atom with the most spin changed by up to 7% in a cell twice as large (5 centres, in SiC, AlN, Si₃N₄ and HfO₂), by up to 3% with a higher cutoff and finer grids (9 centres), and by under 1% when relaxed further (10). In the first two of those tests, weaker couplings changed by up to 11% and 6%. All of those were at the Γ point. For five more centres in smaller cells of InGaZnO₄, In₂O₃ and ZnO, three of them at a mean-value point, the higher cutoff and finer grids changed none by over 4%. In narrower gaps the spin reaches further, and the errors are larger: for Se⁺ in Si, in PBEsol, 512 sites on a mesh changed the nearest Si's coupling by about 20%, and a weaker one by over a factor of two. Each PAW file was tested on a few small radicals or free ions, against all-electron X2C in PySCF in the same functional, with the coupling's operator by our own code. Each isotope below has VASP's error in a for the worst test with s-like spin, and for the worst with pure p or d spin, whose a comes from polarisation alone, where there was such a test. Those errors are percentages of the all-electron HSE06 value, and a positive one lies on the side away from zero. With p or d spin, much of r²SCAN's and PBEsol's difference from HSE06 in a is this error in the core's treatment, so b and the atoms' spins compare the functionals more fairly. The field gradients weren't tested in that way. Quadrupole couplings of B, Zn, Ga, Ge and In may be somewhat off. Searching 47 defects again, with three times the random moves, found a state that was over 0.1 eV lower at 5 of their 154 stable charges (3%), all in oxides.", "definitions": "Couplings are for H = S·A·I, with the state's whole spin S, and include the sign of the isotope's magnetic moment. The isotropic part a is the contact term. The axial part b is half of the dipolar principal value of largest size, so an axial tensor has a + 2b along its axis and a − b across it. At g = 2, 28.0 MHz splits a line by 1 mT. Vzz is the electric field gradient's principal value of largest size, and η is |Vxx − Vyy|/|Vzz|. In the methods other than HSE06, b and Vzz are from the principal values whose axes lie nearest to HSE06's. An atom's spin is the net spin, in electrons, of all the space that is nearer to it than to any other atom, so a vacancy's is shared among its neighbours. The parts by angular momentum are those within its PAW sphere, which misses much of a diffuse orbital and can take in some of a neighbour's. Places are in Å from the defect's middle. They and the axes are in the Cartesian frame of the primitive cell below. A small v is a vacancy.", "structure_in_HSE06": {"in_words": "One Bi lies on a 4-fold site of In, with 4 P at 2.69 Å.", "atoms_as_element_x_y_z_spin": ["Bi 0.00 0.00 0.00 0.00", "P -1.55 1.55 -1.55 0.20", "P -1.56 -1.55 1.55 0.20", "P 1.55 1.56 1.55 0.20", "P 1.55 -1.55 -1.56 0.20"]}, "spin_on_all_atoms_by_element": {"HSE06": {"Bi": 0.0, "In": 0.05, "P": 0.95}, "DD-PBE0": {"Bi": 0.03, "In": 0.06, "P": 0.91}, "r²SCAN": {"Bi": 0.01, "In": 0.04, "P": 0.96}, "PBEsol": {"Bi": 0.05, "In": 0.08, "P": 0.86}, "PBEsol on the mesh": {"Bi": 0.05, "In": 0.08, "P": 0.86}}, "isotopes": {"²⁰⁹Bi": {"I": "9/2", "γ/2π_MHz/T": 6.962, "Q_barn": -0.516, "natural_abundance_percent": 100.0, "tests_on_radicals": {"with s-like spin": {"all_electron_a_in_HSE06_MHz": 4787, "VASP's_error_percent": {"HSE06": 11, "r²SCAN": 16, "PBEsol": 15}}, "with pure p spin": {"all_electron_a_in_HSE06_MHz": -1416, "VASP's_error_percent": {"HSE06": 11, "r²SCAN": 11, "PBEsol": 9}}, "VASP's_error_in_b_in_HSE06_percent": 3}}, "³¹P": {"I": "1/2", "γ/2π_MHz/T": 17.251, "natural_abundance_percent": 100.0, "tests_on_radicals": {"with s-like spin": {"all_electron_a_in_HSE06_MHz": 1159, "VASP's_error_percent": {"HSE06": 2, "r²SCAN": -4, "PBEsol": 3}}, "with pure p spin": {"all_electron_a_in_HSE06_MHz": 131, "VASP's_error_percent": {"HSE06": 14, "r²SCAN": -21, "PBEsol": 31}}, "VASP's_error_in_b_in_HSE06_percent": -1}}, "¹¹⁵In": {"I": "9/2", "γ/2π_MHz/T": 9.386, "Q_barn": 0.77, "natural_abundance_percent": 95.71, "tests_on_radicals": {"with s-like spin": {"all_electron_a_in_HSE06_MHz": 3007, "VASP's_error_percent": {"HSE06": -1, "r²SCAN": 1, "PBEsol": 4}}, "with pure p spin": {"all_electron_a_in_HSE06_MHz": -489, "VASP's_error_percent": {"HSE06": 8, "r²SCAN": 53, "PBEsol": 2}}, "VASP's_error_in_b_in_HSE06_percent": 2}}}, "about_the_shells": "No symmetry was imposed on the runs. The approximate point group has those of the crystal's operations that keep the nearby atoms within 0.07 Å (0.2 Å in a flexible network, if its bonds match), and the main spins and their couplings within 15%, in HSE06 or on a mesh if one was run. Spins and tensors are averaged over it, since the supercell and its k-point often have less symmetry than the defect. Where they split like nuclei by more than that, the group found is too low. A shell is the nuclei of one element that lie about as far from the defect's middle and whose principal values match within about 5% of the largest, by symmetry or by chance. Its values are their mean, and its place, neighbours and axis are those of one of them. Only the defect's own atoms, those with the most spin and the most strongly coupled are given, and none that lies nearly as close to the defect's image in the next cell. The values are for one frozen structure, whose spin can be gathered on fewer atoms than ESR finds. A real centre that hops or tunnels between like distortions shows their average, and one on another of the host's sites may differ.", "approximate_point_group": "Td", "shells": [{"nucleus": "²⁰⁹Bi", "count": 1, "role": "the defect's own", "place_Å": "0.00 0.00 0.00", "from_the_nearest_atom_with_the_most_spin_Å": 2.69, "neighbours": "4 P at 2.69 Å", "spin_on_each_atom": {"HSE06": 0.0, "DD-PBE0": 0.026, "r²SCAN": 0.005, "PBEsol": 0.052, "PBEsol on the mesh": 0.052}, "spin_in_its_sphere_in_HSE06": {"s": 0.107, "p": -0.079, "d": 0.003}, "isotropic_a_MHz": {"HSE06": 13153, "DD-PBE0": 12092, "r²SCAN": 13083, "PBEsol": 10904, "PBEsol on the mesh": 10922}, "axial_b_MHz": {"HSE06": 0.0, "DD-PBE0": 0.0, "r²SCAN": 0.0, "PBEsol": 0.0, "PBEsol on the mesh": 0.0}, "principal_values_in_HSE06_MHz": [13153, 13153, 13153]}, {"nucleus": "³¹P", "count": 4, "role": "the one with the most spin in HSE06", "place_Å": "-1.56 -1.55 1.55", "neighbours": "3 In at 2.58 Å and 1 Bi at 2.69 Å", "spin_on_each_atom": {"HSE06": 0.203, "DD-PBE0": 0.19, "r²SCAN": 0.203, "PBEsol": 0.173, "PBEsol on the mesh": 0.173}, "spin_in_its_sphere_in_HSE06": {"s": 0.01, "p": 0.11, "d": -0.001}, "isotropic_a_MHz": {"HSE06": 171, "DD-PBE0": 145, "r²SCAN": 190, "PBEsol": 138, "PBEsol on the mesh": 138}, "axial_b_MHz": {"HSE06": 71.0, "DD-PBE0": 66.4, "r²SCAN": 69.0, "PBEsol": 59.5, "PBEsol on the mesh": 59.6}, "principal_values_in_HSE06_MHz": [313, 100, 100], "axis_of_b_in_HSE06": "-0.58 -0.58 0.58"}, {"nucleus": "¹¹⁵In", "count": 12, "place_Å": "2.99 0.03 -3.00", "from_the_nearest_atom_with_the_most_spin_Å": 2.58, "neighbours": "4 P at 2.55 to 2.58 Å", "spin_on_each_atom": {"HSE06": 0.002, "DD-PBE0": 0.003, "r²SCAN": 0.001, "PBEsol": 0.004, "PBEsol on the mesh": 0.004}, "spin_in_its_sphere_in_HSE06": {"s": -0.002, "p": -0.002, "d": 0.003}, "isotropic_a_MHz": {"HSE06": -31.9, "DD-PBE0": -26.8, "r²SCAN": -32.2, "PBEsol": -21.1, "PBEsol on the mesh": -21.3}, "axial_b_MHz": {"HSE06": -0.72, "DD-PBE0": -0.49, "r²SCAN": -0.99, "PBEsol": -0.28, "PBEsol on the mesh": -0.27}, "principal_values_in_HSE06_MHz": [-33.4, -31.8, -30.5]}, {"nucleus": "³¹P", "count": 12, "place_Å": "4.44 -1.48 -4.44", "from_the_nearest_atom_with_the_most_spin_Å": 4.09, "neighbours": "4 In at 2.55 to 2.56 Å", "spin_on_each_atom": {"HSE06": 0.01, "DD-PBE0": 0.01, "r²SCAN": 0.01, "PBEsol": 0.011, "PBEsol on the mesh": 0.011}, "spin_in_its_sphere_in_HSE06": {"s": 0.001, "p": 0.005}, "isotropic_a_MHz": {"HSE06": 13.5, "DD-PBE0": 12.3, "r²SCAN": 14.6, "PBEsol": 12.7, "PBEsol on the mesh": 12.7}, "axial_b_MHz": {"HSE06": 3.33, "DD-PBE0": 3.44, "r²SCAN": 3.44, "PBEsol": 3.49, "PBEsol on the mesh": 3.5}, "principal_values_in_HSE06_MHz": [20.1, 10.3, 10.0], "axis_of_b_in_HSE06": "-0.67 0.33 0.67"}, {"nucleus": "¹¹⁵In", "count": 12, "place_Å": "5.91 -5.92 0.00", "from_the_nearest_atom_with_the_most_spin_Å": 6.36, "neighbours": "4 P at 2.55 to 2.56 Å", "spin_on_each_atom": {"HSE06": 0.002, "DD-PBE0": 0.002, "r²SCAN": 0.002, "PBEsol": 0.003, "PBEsol on the mesh": 0.003}, "spin_in_its_sphere_in_HSE06": {"p": 0.002}, "isotropic_a_MHz": {"HSE06": 11.3, "DD-PBE0": 11.9, "r²SCAN": 11.8, "PBEsol": 14.4, "PBEsol on the mesh": 15.1}, "axial_b_MHz": {"HSE06": 1.03, "DD-PBE0": 1.06, "r²SCAN": 1.11, "PBEsol": 1.09, "PBEsol on the mesh": 1.09}, "principal_values_in_HSE06_MHz": [13.3, 10.3, 10.2], "axis_of_b_in_HSE06": "0.53 -0.53 0.66"}, {"nucleus": "¹¹⁵In", "count": 12, "place_Å": "2.95 -5.91 -2.96", "from_the_nearest_atom_with_the_most_spin_Å": 4.79, "neighbours": "4 P at 2.55 to 2.56 Å", "spin_on_each_atom": {"HSE06": 0.0, "DD-PBE0": 0.0, "r²SCAN": 0.0, "PBEsol": 0.0, "PBEsol on the mesh": 0.0}, "isotropic_a_MHz": {"HSE06": -2.99, "DD-PBE0": -2.75, "r²SCAN": -2.77, "PBEsol": -2.53, "PBEsol on the mesh": -2.55}, "axial_b_MHz": {"HSE06": -0.12, "DD-PBE0": -0.12, "r²SCAN": -0.18, "PBEsol": -0.11, "PBEsol on the mesh": -0.11}, "principal_values_in_HSE06_MHz": [-3.24, -2.93, -2.8], "axis_of_b_in_HSE06": "0.71 0.00 0.71"}, {"nucleus": "¹¹⁵In", "count": 12, "place_Å": "5.92 2.96 -2.96", "from_the_nearest_atom_with_the_most_spin_Å": 6.43, "neighbours": "4 P at 2.55 to 2.56 Å", "spin_on_each_atom": {"HSE06": 0.0, "DD-PBE0": 0.0, "r²SCAN": 0.0, "PBEsol": 0.0, "PBEsol on the mesh": 0.0}, "isotropic_a_MHz": {"HSE06": -2.4, "DD-PBE0": -2.24, "r²SCAN": -2.72, "PBEsol": -1.97, "PBEsol on the mesh": -1.94}, "axial_b_MHz": {"HSE06": -0.13, "DD-PBE0": -0.12, "r²SCAN": -0.15, "PBEsol": -0.11, "PBEsol on the mesh": -0.1}, "principal_values_in_HSE06_MHz": [-2.66, -2.28, -2.27], "axis_of_b_in_HSE06": "-0.38 -0.65 0.65"}, {"nucleus": "¹¹⁵In", "count": 6, "place_Å": "0.00 0.00 5.92", "from_the_nearest_atom_with_the_most_spin_Å": 4.89, "neighbours": "4 P at 2.55 to 2.56 Å", "spin_on_each_atom": {"HSE06": 0.0, "DD-PBE0": 0.0, "r²SCAN": 0.0, "PBEsol": 0.0, "PBEsol on the mesh": 0.0}, "isotropic_a_MHz": {"HSE06": 2.31, "DD-PBE0": 2.78, "r²SCAN": 2.32, "PBEsol": 3.6, "PBEsol on the mesh": 3.75}, "axial_b_MHz": {"HSE06": 0.1, "DD-PBE0": 0.11, "r²SCAN": 0.1, "PBEsol": 0.12, "PBEsol on the mesh": 0.12}, "principal_values_in_HSE06_MHz": [2.52, 2.24, 2.18], "axis_of_b_in_HSE06": "0.00 0.00 1.00"}], "agreement_between_methods": {"about": "Each is against HSE06. The overlap is 1 − Σ|s − s′|/Σ(|s| + |s′|) over all atoms, and is 1 where their spins are the same. The counts and the mean are over the shells above that have a principal value of 5 MHz or more in HSE06, and the mean is of the changes' sizes, in the principal value whose axis lies nearest to that of HSE06's largest.", "DD-PBE0": {"overlap_of_the_atoms'_spins": 0.95, "shells_with_the_same_sign_of_a": "5 of 5", "same_strongest_shell": true, "mean_change_in_the_largest_principal_value_percent": 9}, "r²SCAN": {"overlap_of_the_atoms'_spins": 0.98, "shells_with_the_same_sign_of_a": "5 of 5", "same_strongest_shell": true, "mean_change_in_the_largest_principal_value_percent": 4}, "PBEsol": {"overlap_of_the_atoms'_spins": 0.89, "shells_with_the_same_sign_of_a": "5 of 5", "same_strongest_shell": true, "mean_change_in_the_largest_principal_value_percent": 19}}, "host_crystal": {"space_group": "F-43m", "primitive_cell_Å": ["2.9534 -2.9534 0.0000", "-2.9534 0.0000 -2.9533", "2.9534 2.9534 0.0000"], "supercell_matrix": [[-3, -6, -3], [-3, 0, 3], [-3, 0, -3]], "nearest_image_Å": 17.7}, "run_times": ["a rough start in PBEsol or PBEsol+U, an HSE06 relaxation, and the couplings in HSE06 and then in the three other methods, and in PBEsol on a mesh, in VASP (216 atoms): 16,089 s on 32 vCPUs (AMD EPYC)."]}